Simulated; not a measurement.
{"formula": "HfNiSn", "space_group": "F-43m", "property": "Bader charges", "method": {"name": "r²SCAN, with Bader's analysis of the density", "program": "our DFT code", "known_error": "In our tests on over 100 crystals, our DFT code's and VASP's mean charges of an element differed by 0.01 e in the median, and by about 0.3 e at most, in perchlorates, where our DFT code's match a calculation with all the electrons."}, "notes": ["A Bader charge is not an oxidation state: in a salt it's usually smaller, and in an alloy it also counts how the atoms share the space.", "Our own script averages the atoms' charges, and gives any maximum of the density on a bond between two like atoms of a non-metal or metalloid to those atoms.", "The values leave out spin–orbit coupling.", "The remaining notes are on the crystal's structure and ground state.", "In an intermetallic compound, boride, carbide or silicide of a transition metal, the gap in r²SCAN can be too wide as well as too narrow."], "caution": "The crystal's structure or ground state is in some doubt; see the notes after the results.", "values": {"mean_charges_e": {"Hf": 1.6, "Ni": -1.21, "Sn": -0.39}, "mean_basin_volumes_Å3": {"Hf": 15.0, "Ni": 17.2, "Sn": 23.9}}, "structure": {"cell": {"a": 6.077}, "sites": [["Hf", "4a", 0, 0, 0], ["Ni", "4c", 0.25, 0.25, 0.25], ["Sn", "4b", 0.5, 0.5, 0.5]], "relaxed_in": "r²SCAN", "starting_structure": "a calculated one from the Materials Project"}, "ground_state": {"method": "r²SCAN", "program": "our DFT code", "energy_above_hull_meV_per_atom": 0, "magnetic_order": "none"}, "notes_on_the_results": {"notes": ["The remaining notes are on the crystal's structure and ground state.", "Learned potentials relaxed some other structures of this formula and put them higher, and DFT didn't calculate them, so one may still be lower."]}, "run_times": {"this_property": ["Our DFT code, r²SCAN single point with Bader charges (3 atoms, 9×9×9 k-mesh): 7 s on 4 vCPUs (AMD EPYC)."]}}